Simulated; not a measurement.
{"formula": "Ni2CuZn6", "space_group": "P-3m1", "property": "plasma frequency and Fermi velocity", "method": {"name": "r²SCAN", "program": "The DFT code and BoltzTraP2 26.3.1", "known_error": "In our tests on 28 metals, its plasma frequencies missed the measured ones by 13% in the median and were mostly too high, most of all in the magnets Fe and FeSn, at 1.7 and 2.6 times the measured."}, "notes": ["BoltzTraP2 interpolated the bands from 1476 irreducible k-points. The sums over the Fermi surface are at 300 K, without spin–orbit coupling. The plasma frequency is Drude's, unscreened. All electrons are taken to have one mean free path λ, which isn't calculated. Correlations that make electrons heavier are left out."], "structure": {"cell": {"a": 4.115, "c": 7.667}, "sites": [["Ni", "2d", "1/3", "2/3", 0.232], ["Cu", "1a", 0, 0, 0], ["Zn", "2c", 0, 0, 0.3171], ["Zn", "2d", "1/3", "2/3", 0.563], ["Zn", "2d", "1/3", "2/3", 0.9003]], "relaxed_in": "r²SCAN", "starting_structure": "a calculated one from the Alexandria database"}, "values": {"plasma_frequency_eV": 7.37, "rms_fermi_velocity_1e5_m_per_s": 8.56, "resistivity_times_mean_free_path_1e-16_ohm_m2": 7.96, "lowest_plasma_frequency_eV": 7.13, "highest_plasma_frequency_eV": 7.49, "resistivity_times_mean_free_path_along_best_axis_1e-16_ohm_m2": 7.83, "resistivity_times_mean_free_path_along_worst_axis_1e-16_ohm_m2": 8.24}, "ground_state": {"method": "r²SCAN", "program": "dft", "energy_above_hull_meV_per_atom": 52, "magnetic_order": "none"}, "notes_on_the_results": {"notes": ["The plasma frequency is 7.49 eV in the ab plane and 7.13 along c, with a root mean square of 7.37. On their own k-mesh, these sums have 0.35 states per eV and atom at the Fermi level.", "The resistivity times λ is 7.83 × 10⁻¹⁶ Ω m² in the ab plane and 8.24 along c, with a harmonic mean of 7.96."]}, "run_times": {"this_property": ["r²SCAN single point with band energies (9 atoms, 450 k-points, bands at 84 k-points): 17 s on 4 vCPUs (AMD EPYC).", "r²SCAN single point with band energies, 6 runs (9 atoms, 450 k-points): from 8 s (bands at 214 k-points) to 32 s (bands at 1,476 k-points) on 16 vCPUs (AMD EPYC), summing to 94 s.", "BoltzTraP2, band interpolation and Boltzmann transport, 4 runs (9 atoms, 6 bands): from 17 s (84 irreducible k-points) to 32 s (1,476 irreducible k-points) on 4 vCPUs (AMD EPYC), summing to 85 s.", "Together these used 32 vCPU-minutes."]}}